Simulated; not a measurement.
{"formula": "Ca2Ge3O8", "space_group": "C2/m", "property": "point defect", "of": {"defect": "interstitial Ge"}, "method": {"name": "DD-RSH-CAM supercell at one k-point, with the atoms held where r²SCAN left them after a search in PBEsol, and corrected for its size", "program": "VASP 6.6.1, with our DFT code for the band gap and the permittivities, and pydefect 0.10.1 for the correction"}, "notes": ["Charges from +4 to −2 were calculated, in a supercell of 78 atoms whose images lie 9.8 Å apart. There, at one mean-value k-point, away from Γ, VASP relaxed 26 defect structures with PBEsol, and then, with r²SCAN, the best at each charge that the defect held. A relaxation stops, often at its first step in the second functional, once it is predicted to gain under 4 meV more in the first or 8 meV in the second, and that gain is counted. One that runs out of steps may have up to 50 meV left. The size correction (after Kumagai and Oba) uses a static permittivity of 8.2 to 12.4 by axis.", "Each charge's spin was chosen at a k-point that splits degenerate levels, and in PBEsol unless another came close there, so a higher one may be the true one. Only its likeliest places were calculated, so a lower one may have been missed. Only the nearest neighbours are listed, so longer bonds may be left out.", "In our tests on nine oxides of Zn, Cd or main-group metals, DD-RSH-CAM's gap was always wider than the measured one, by 0.7 eV on average. So this gap may be too wide, and levels may lie nearer one edge or both than is given.", "The remaining notes are on the crystal's structure and ground state.", "The gap in r²SCAN is typically 20 to 30% too narrow, by our tests."], "caution": "Some of these results are doubtful; see the notes after them.", "values": {"host_band_gap_eV": 6.86, "stable_charges": [4, 2, 1, -2], "transition_levels": [{"charges": "+4/+2", "above_valence_band_eV": 4.41, "below_conduction_band_eV": 2.46}, {"charges": "+2/+1", "above_valence_band_eV": 4.74, "below_conduction_band_eV": 2.12}, {"charges": "+1/-2", "above_valence_band_eV": 5.49, "below_conduction_band_eV": 1.37}]}, "structure": {"cell": {"a": 11.143, "b": 5.88, "c": 4.92, "beta": 110.17}, "sites": [["Ca", "4i", 0.2771, 0, 0.8354], ["Ge", "2a", 0, 0, 0], ["Ge", "4h", 0, 0.2642, 0.5], ["O", "4i", 0.0972, 0, 0.4031], ["O", "4i", 0.3948, 0, 0.5387], ["O", "8j", 0.0983, 0.2205, 0.8899]], "relaxed_in": "r²SCAN", "starting_structure": "a calculated one from the Open Quantum Materials Database"}, "ground_state": {"method": "r²SCAN", "program": "our DFT code", "energy_above_hull_meV_per_atom": 18, "magnetic_order": "none"}, "notes_on_the_results": {"notes": ["VASP then ran DD-RSH-CAM on eight of the defect's structures and on the perfect cell, with the atoms held. Those are the states that were stable in r²SCAN or might become so, and the hybrid hasn't tested any other charge. The valence-band top is the perfect cell's highest level, moved by r²SCAN's step from its k-point to the true top, and the gap of 6.9 eV is DD-RSH-CAM's by our DFT code. DD-RSH-CAM's share of exact exchange falls from 100% at short range to 29% at long range, which is the inverse of the crystal's electronic permittivity, and is half way between at 0.3 Å.", "As the Fermi level rises through the gap, the defect's charge goes from +4 to +2, then +1, then −2. (+4/+2) lies 4.41 eV above the valence-band top and 2.46 eV below the conduction-band bottom. It takes more than one electron at once (negative U), and there the charge +3 lies 1.05 eV higher. (+2/+1) lies 4.74 eV above the valence-band top and 2.12 eV below the conduction-band bottom. (+1/−2) lies 5.49 eV above the valence-band top and 1.37 eV below the conduction-band bottom. It takes more than one electron at once (negative U), and there the charge 0 lies 0.37 eV higher and −1 lies 0.29 eV higher.", "Counting from the valence-band top, the study from r²SCAN's energies, in HSE06's gap of 5.1 eV, has (+4/+2) at 2.89 eV; (+2/+1) at 3.48 eV; (+1/−1) at 4.22 eV; (−1/−2) at 4.29 eV. That puts (+4/+2) 2.17 eV, (+2/+1) 1.58 eV, (+1/−1) 0.84 eV and (−1/−2) 0.77 eV below HSE06's conduction-band bottom.", "At a charge of +2, it has 2 O at 1.82 to 1.99 Å, and one Ca atom has moved 1.6 Å away from it. At a charge of +1, with one unpaired electron and 66% of the atoms' spin on one Ge, it has 2 O at 1.88 to 1.97 Å, and one Ca atom has moved 1.4 Å away from it. At a charge of +4, it has 6 O at 1.91 Å. At a charge of −2, it has 1 O at 1.83 Å, and one O atom has moved 1.3 Å off its site.", "At a charge of −2, DD-RSH-CAM leaves a force of 1.2 eV/Å, net of any in the perfect cell, on an atom, so that state might gain up to some tenths of an eV by relaxing."], "on_the_method": {"known_error": "This sort of defect wasn't checked systematically, but donors' levels deeper than 0.1 eV were 0.4 eV from measured ones on average, and anion vacancies' 0.2 eV."}}, "run_times": {"this_property": ["Our DFT code, r²SCAN DFPT permittivity and Born charges with their ground state (13 atoms, 60 k-points, further k-points of its own for the field's response): 11 s on 16 vCPUs (AMD EPYC).", "Our DFT code, RPA@r²SCAN dielectric matrix at one q-point with its ground state (13 atoms, 4 k-points, 631 empty bands, 150 eV screening cutoff): 8 s on 16 vCPUs (AMD EPYC).", "Our DFT code, DD-RSH-CAM single point (13 atoms, 32 k-points): 1.7 min on 16 vCPUs (AMD EPYC 7R43).", "Our DFT code, DD-RSH-CAM's screened stand-in single point with band energies (13 atoms, 32 k-points, bands at 4 k-points): 63 s on 16 vCPUs (AMD EPYC).", "Our DFT code, r²SCAN single point (13 atoms, 60 k-points): 5 s on 4 vCPUs (Intel Xeon).", "Our DFT code, HSE06 single point with band energies (13 atoms, 32 k-points, bands at 4 k-points): 42 s on 16 vCPUs (AMD EPYC).", "Our DFT code, r²SCAN single point with band energies (13 atoms, 135 k-points, bands at 4 k-points): 11 s on 4 vCPUs (AMD EPYC).", "Our DFT code, r²SCAN DFPT Γ-point phonons, permittivity and Born charges with their ground state (13 atoms, 60 k-points, further k-points of its own for the field's response): 46 s on 4 vCPUs (Intel Xeon 6975P-C).", "pydefect, finite-size charge corrections, 39 runs: 2 to 5 s each on 4 vCPUs (AMD EPYC), summing to 1.7 min.", "Its runs, timed or not, include those on the perfect crystal, and the semilocal search for the defect's structures."]}}